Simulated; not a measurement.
{"formula": "C13H8Cl2O", "space_group": "C2/c", "property": "Bader charges", "method": {"name": "r²SCAN+rVV10, with Bader's analysis of the density", "program": "our DFT code", "known_error": "In our tests on over 100 crystals, our DFT code's and VASP's mean charges of an element differed by 0.01 e in the median, and by about 0.3 e at most, in perchlorates, where our DFT code's match a calculation with all the electrons."}, "notes": ["Sites are numbered by element in the order of the structure's list, and are given only where an element's atoms differ by 0.05 e or more.", "A Bader charge is not an oxidation state: in a salt it's usually smaller, and in an alloy it also counts how the atoms share the space.", "Our own script averages the atoms' charges, and gives any maximum of the density on a bond between two like atoms of a non-metal or metalloid to those atoms.", "The remaining notes are on the crystal's structure and ground state.", "In a crystal of molecules, the gap in r²SCAN+rVV10 was typically 35 to 45% narrower than by G₀W₀ in our tests."], "values": {"mean_charges_e": {"C": 0.07, "H": 0.09, "O": -1.18, "Cl": -0.24}, "charges_of_unlike_sites_e": {"C1": 1.01, "C2": -0.04, "C3": -0.02, "C4": -0.03, "C5": 0.02, "C6": 0.01, "C7": 0.03}, "mean_basin_volumes_Å3": {"C": 10.4, "H": 5.8, "O": 17.4, "Cl": 30.3}}, "structure": {"cell": {"a": 24.245, "b": 5.984, "c": 7.226, "beta": 97.33}, "sites": [["C", "4e", 0, 0.0118, 0.25], ["C", "8f", 0.0531, 0.1371, 0.2922], ["C", "8f", 0.0549, 0.3495, 0.3726], ["C", "8f", 0.1031, 0.0362, 0.2589], ["C", "8f", 0.1047, 0.4622, 0.4161], ["C", "8f", 0.1533, 0.1478, 0.2991], ["C", "8f", 0.1534, 0.3615, 0.3761], ["H", "8f", 0.017, 0.4291, 0.4016], ["H", "8f", 0.1019, 0.1295, 0.6978], ["H", "8f", 0.1056, 0.3726, 0.9773], ["H", "8f", 0.1918, 0.0722, 0.2698], ["O", "4e", 0, 0.8068, 0.25], ["Cl", "8f", 0.2149, 0.4891, 0.9183]], "relaxed_in": "r²SCAN+rVV10", "starting_structure": "a measured one from the Crystallography Open Database"}, "ground_state": {"method": "r²SCAN+rVV10", "program": "our DFT code", "energy_above_hull_meV_per_atom": 220, "magnetic_order": "none"}, "run_times": {"this_property": ["Our DFT code, r²SCAN+rVV10 single point with Bader charges (48 atoms, 100 k-points): 31 s on 16 vCPUs (Intel Xeon)."]}}